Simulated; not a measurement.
{"formula": "Ba3CoN3", "space_group": "P6_3/m", "property": "relaxed structure and formation energy", "method": {"name": "r²SCAN", "program": "dft", "known_error": "On magnetic metals in our tests, it missed measured formation enthalpies by 0.08 eV per atom and volumes by 2% on average. Its competing phases and elements may have used any of our builds. Put on one zero, their energies agreed within 0.13 meV per atom in nine of ten, but about one magnetic run in fifty ended in another state."}, "notes": ["A learned potential took the relaxation's first steps, and DFT finished it. No distortion of lower symmetry was looked for, except any that an order of spins or orbitals brings, so the crystal may be unstable against one.", "The hull is built from a list of measured and predicted phases of these elements, in the same method. Most of those were relaxed by a learned potential and then loosely by DFT, which in a few left the potential's cell as it was.", "In our tests the cohesive energies of 22 transition metals missed by 0.4 eV per atom on average, and a compound carries its elements' errors in proportion.", "The formation energy is relative to bcc Ba, ferromagnetic fcc Co (lower in r²SCAN than its usual form) and N₂ molecules.", "Our list of phases has no other structure of this formula, so none was compared.", "The relaxed crystal is itself among the listed phases, one from the Materials Project.", "r²SCAN can give a metal moments that are too large, or that the real one lacks, and can choose the wrong order."], "caution": "Some of these results are doubtful; see the notes after them.", "values": {"formation_energy_eV_per_atom": -0.62, "energy_above_hull_meV_per_atom": 0, "cohesive_energy_eV_per_atom": 4.22, "band_gap_eV": 0.0, "states_at_fermi_level_per_eV_per_atom": 0.15, "unenhanced_sommerfeld_coefficient_mJ_per_K2_per_mol_of_atoms": 0.36, "density_g_per_cm3": 5.34, "volume_Å3_per_atom": 22.8, "magnetic_order": "antiferromagnetic", "kind_of_order_is_decided_in_this_method": true, "net_moment_μB_per_formula_unit": 0.0, "dimensions_of_bonding": 3, "is_polar": false, "nearest_neighbours_Å": {"Co–N": 1.79, "Ba–N": 2.76}, "neighbours": {"Ba": "5 N (4 at 2.76 to 2.79 and 1 at 3.27 Å) and 1 Co at 3.19 Å", "Co": "3 N at 1.79 Å [CoN₃ trigonal plane]", "N": "1 Co at 1.79 Å and 5 Ba (4 at 2.76 to 2.79 and 1 at 3.27 Å)"}, "shortest_distances_of_other_pairs_Å": {"Ba–Ba": 3.88}, "lowest_mixture_of_other_formulas": [{"formula": "BaCoN", "space_group": "Pnma", "share_of_atoms": 0.429, "formation_energy_eV_per_atom": -0.553, "structure_is_from": "the Materials Project"}, {"formula": "Ba12N7", "space_group": "P2/m", "share_of_atoms": 0.319, "formation_energy_eV_per_atom": -0.624, "structure_is_from": "our own calculations"}, {"formula": "BaN2", "space_group": "C2/c", "share_of_atoms": 0.252, "formation_energy_eV_per_atom": -0.68, "structure_is_from": "the Materials Project"}], "energy_above_that_mixture_meV_per_atom": -12}, "structure": {"cell": {"a": 8.213, "c": 5.464}, "sites": [["Ba", "6h", 0.3644, 0.0697, 0.25], ["Co", "2c", "1/3", "2/3", 0.25], ["N", "6h", 0.126, 0.6858, 0.25]], "relaxed_in": "r²SCAN", "before_relaxation": {"source": "a calculated one from the Materials Project", "space_group": "P6_3/m", "cell": {"a": 8.109, "c": 5.633}, "sites": [["Ba", "6h", 0.3638, 0.0812, 0.25], ["Co", "2c", "1/3", "2/3", 0.25], ["N", "6h", 0.1277, 0.6868, 0.25]]}}, "notes_on_the_results": {"notes": ["The states at the Fermi level are averaged over about 0.1 eV. Its bands overlap so little that this average may be what gives it most of them, so they and the Sommerfeld coefficient are only rough.", "Through its 5 N, Ba shares edges with 6 Ba and 1 Co, and corners with 8 Ba (Ba–N–Ba 84 to 172°) and 3 Co. Through its 3 N, Co shares edges with 3 Ba, and corners with 9 Ba.", "A non-collinear magnetic order, of which none was calculated, is likely to be lower.", "It has no gap, as the valence and conduction bands overlap, by at least 0.07 eV.", "Its bands, in r²SCAN, touch or overlap only slightly, and that functional can close a real gap."]}, "run_times": {"relaxation_and_ground_state": ["The learned potential PET-OMat, first guess at the structure, which DFT may not use (14 atoms): 12 s on 4 vCPUs (AMD EPYC).", "r²SCAN single point, 13 runs: from 8 s (14 atoms, 175 k-points, light settings) to 3.8 min (28 atoms, 126 k-points, spin-polarised, light settings) on 4 vCPUs, summing to 13 min.", "r²SCAN single point, 2 runs (14 atoms, 96 k-points, spin-polarised, light settings): 13 s each on 16 vCPUs (AMD EPYC).", "r²SCAN relaxation, 2 runs (14 atoms, 175 k-points, 6 steps): 15 s and 32 s (spin-polarised) on 4 vCPUs (Intel Xeon 6975P-C).", "r²SCAN relaxation, 2 runs (28 atoms, spin-polarised): 4 s (100 k-points, 5 steps) and 5 s (144 k-points, 3 steps) on one H100 GPU.", "r²SCAN relaxation, 3 runs (spin-polarised): from 32 s (14 atoms, 120 k-points, 6 steps) to 63 s (28 atoms, 81 k-points, 6 steps) on 16 vCPUs (AMD EPYC), summing to 2.2 min.", "r²SCAN single point with band energies (28 atoms, 144 k-points, bands at 68 k-points, spin-polarised): 4 s on one H100 GPU.", "r²SCAN single point with band energies (28 atoms, 144 k-points, bands at 25 k-points, spin-polarised): 53 s on 16 vCPUs (AMD EPYC).", "Together these used 1.9 vCPU-hours and 14 s of an H100."]}}